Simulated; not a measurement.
{"property": "capture of carriers at a defect's level", "host": "rock-salt MgO", "formula": "MgO", "space_group": "Fm-3m", "defect": "a vacancy of Mg", "symbol": "v_Mg", "level": "(-1/-2)", "series": ["Capture at the levels of v_Mg in rock-salt MgO", "Capture at the (-1/-2) level of v_Mg in rock-salt MgO, alone and with a neighbouring defect", "Capture at the (-1/-2) level of defects on a site of Mg in rock-salt MgO", "Capture at the (-1/-2) level of a vacancy on a cation's site, in several hosts"], "method": "Every value is calculated by DFT, and not measured, in our plane-wave PAW DFT code. Each is under its method's name: the screened hybrid HSE06; DD-r²SCAN, which is r²SCAN with a share of 1/ε∞ = 0.333 of unscreened exact exchange; the middle-range hybrid HISS; or plain r²SCAN, whose gap is too narrow. The cell has 160 sites, on r²SCAN's lattice, with one mean-value k-point and smooth cutoffs centred on 510 eV (HSE06 and HISS) and 540 eV (DD-r²SCAN and r²SCAN). Each charge's start came from a search of many sites, shapes and spins in r²SCAN and HSE06, on an earlier build. HSE06 relaxed those starts. To find two states that a downhill path joins, one charge's structure is then given the other charge and relaxed. Each method relaxed both states at those spins, and followed each along the line through the minima, with closed shells kept unpolarised. Lower electronic states were searched for at both minima's structures, and not at the other points. The points take a looser SCF tolerance than the default, which moved a test's energy by under 0.2 meV. Where the carrier leaves its orbital on the defect, the difference of the two curves is extended as a straight line. Levels have Kumagai and Oba's correction (Phys. Rev. B 89, 195205), and count from that method's own band edges. The ions beyond the cell are added, as a second vibration that a point charge displaces, to the relaxation energies, Huang–Rhys factors, light, barriers and cross-sections. Cross-sections follow Alkauskas, Yan and Van de Walle (Phys. Rev. B 90, 075202), on each method's anharmonic curves. All take HSE06's electron–phonon coupling with the bands within 26 meV of the edge, uncorrected for the cell's charge, and a point charge's Sommerfeld factor at HSE06's harmonic mean mass. That analysis is by our own code. There is no spin–orbit coupling, dispersion term, vibrational entropy or narrowing of the gap by vibrations.", "lab_check": {"result": "This kind missed most of the marks that were set before it was compared with measurements. Only its levels passed. The figures are HSE06's, mostly for Si, Ge and GaN, and no gate oxide or silicon nitride was checked.", "levels": "Passed in HSE06 and DD-r²SCAN, and missed in the other two. 55 of 57 were found, and missed by 0.13 eV on average (10% of the gap), and by up to 0.67. DD-r²SCAN's missed by 0.13, HISS's by 0.18 and r²SCAN's by 0.28. Differences within a host missed by 0.14 eV, which is 90% of their mean size, though those over 0.2 eV had the right sign in 93% of pairs. The only three in oxides (Ga₂O₃ and ZnO) were all about 0.4 eV too shallow (34 to 71% of their depth). HSE06's gaps of GaN and AlN are 8% too narrow, and the other hybrids' 5 to 16% too wide. Oxides' gaps may be further off.", "relaxation_energies": "Missed. 20 were too large by 0.17 eV on average (53% of the measured mean), as an offset and not a factor, and the other hybrids' were larger still. In GaN about 0.07 eV of that comes from how the measured ones are defined. Changes within a host were good to 28%, and those over 0.1 eV had the right sign in 96% of pairs. Ten phonon energies were 37% too low, largely as they leave out the ions beyond the cell.", "light": "Missed. All 16 energies were too low, by 0.45 eV on average (17%; DD-r²SCAN's missed by 12% and HISS's by 11%) and by up to 1.3 in ZnO, though changes over 0.2 eV within a host all had the right sign. Ten widths in GaN were within 11% on average, but their order was unreliable.", "cross_sections": "Missed badly. 30 of 44 got a value. The 16 that release under three times their relaxation energy were off by a median factor of 10, and by up to 10⁵. The other 14 were off by a median factor of about 6,000, and by up to 10¹⁰ or more, nearly all too low, as were all 7 at attractive centres.", "barriers": "Missed. The cross-sections' own had a value for only 11, which missed by 0.02 eV on average, or as much as their size. Of the 16 classical barriers on the curves, 8 were under 0.1 eV, and the rest were 0.12 to 2.3 eV. So a high barrier or a small cross-section here doesn't show that the real capture is slow."}, "known_error": "A random sample, of 69 levels of 25 defects, was repeated in HSE06 in a cell about twice as large, at one k-point. In gaps over 2 eV the levels moved by 0.3% of the gap on average, the relaxation energies by 1.5% of their mean and the barriers by 5% of theirs. In narrower gaps those were 1.3%, 7% and 27%, the last mostly in a few cases. Cross-sections typically moved under twofold, but at worst by over 10⁵ (in Ge). By the later, fuller set of those repeats, about one in nine distances between the minima, and one in seven Huang–Rhys factors, moved by 10% or more. Searching 26 crossings in all coordinates changed their barriers by about 20% of their mean, and lowered 5 by over 0.1 eV. In a small cell, VASP's HSE06 repeated 172 sums of the two relaxation energies to 0.3% of their mean in the wider gaps, and to 0.5% in the narrower. In one more it ended in another electronic state, and was 55% higher. A barrier that rests on an extended curve is rough. Searching 61 defects again, with three times the random moves, found a lower state at 7 of their 183 stable charges (4%).", "definitions": "Q is the mass-weighted distance along the straight line from the higher charge's minimum (x = 0) to the lower's (x = 1). A charge's relaxation energy is its energy at the other's structure above its own minimum. Its phonon energy is from the cell's curvature along Q about that minimum, and its Huang–Rhys factor counts the phonons in its relaxation. A barrier on the curves is the least classical energy at which the two states meet, with the carrier at its band's edge. Tunnelling or a crossing off the line can make a real activation energy far lower, and a repulsive centre's field adds to it. Marcus's is (released − λ)²/4λ, for the mean relaxation energy λ, where the two are within twofold. A capture is inverted if it releases more than the final charge's relaxation energy. Light's energies are vertical ones, between the level and that band's edge. They're given where they lie in the gap and both charges keep the carrier on the defect, and don't show that it glows. A width is at half height, for a Gaussian. It takes one vibration along the line for all those in the cell, and so is narrower than they would give wherever soft and stiff ones both take part. A cross-section is for direct capture by many phonons alone, into one final structure, and is the coefficient over √(3kT/m), with the density-of-states mass. It leaves out capture through excited or hydrogen-like states, other vibrations, Auger capture and light, so a real one can be far larger. The carrier is taken to be in its band, though many oxides trap holes by themselves. A host's atom between the sites, with an empty site beside it, has sometimes just swung aside by about 1 Å, with its bonds whole. A small v is a vacancy.", "notes_with_values_in_HSE06_unless_they_name_another_method": ["Some of these results are doubtful; see the notes after them."], "band_gap_eV": {"HSE06": 6.54, "DD-r²SCAN": 8.62, "HISS": 7.81, "r²SCAN": 5.69}, "level_above_valence_band_eV": {"HSE06": 1.06, "DD-r²SCAN": 2.18, "HISS": 1.58, "r²SCAN": 0.65}, "distance_between_the_minima_u½Å": {"HSE06": 1.47, "DD-r²SCAN": 1.69, "HISS": 1.69, "r²SCAN": 0.49}, "longest_move_of_an_atom_Å": {"HSE06": 0.14, "DD-r²SCAN": 0.16, "HISS": 0.16, "r²SCAN": 0.02}, "part_of_each_relaxation_energy_from_ions_beyond_the_cell_eV": 0.42, "states": [{"charge": -1, "net_spin_μB": 1, "structure_in_HSE06": "A 6-fold site of Mg is empty.", "relaxation_is_a_rough_one_from_an_extended_curve_in": "HSE06 and r²SCAN", "relaxation_energy_eV": {"HSE06": 0.9, "DD-r²SCAN": 1.41, "HISS": 1.34, "r²SCAN": 0.53}, "phonon_energy_meV": {"HSE06": 50, "DD-r²SCAN": 56, "HISS": 56, "r²SCAN": 60}, "Huang_Rhys_factor": {"HSE06": 14.0, "DD-r²SCAN": 22.0, "HISS": 21.0, "r²SCAN": 6.6}}, {"charge": -2, "net_spin_μB": 0, "structure_in_HSE06": "A 6-fold site of Mg is empty.", "relaxation_energy_eV": {"HSE06": 1.37, "DD-r²SCAN": 1.66, "HISS": 1.66, "r²SCAN": 0.57}, "phonon_energy_meV": {"HSE06": 64, "DD-r²SCAN": 64, "HISS": 64, "r²SCAN": 72}, "Huang_Rhys_factor": {"HSE06": 20.0, "DD-r²SCAN": 24.0, "HISS": 24.0, "r²SCAN": 6.8}}], "electron_capture": {"reaction": "v_Mg(-1) + e⁻ → v_Mg(-2)", "centre": "repulsive", "energy_released_eV": {"HSE06": 5.48, "DD-r²SCAN": 6.45, "HISS": 6.23, "r²SCAN": 5.04}, "barrier_on_the_curves_eV": {"HSE06": "over 2.5", "DD-r²SCAN": "over 2.5", "HISS": "over 2.5", "r²SCAN": "over 2.5"}, "Marcus's_barrier_eV": {"HSE06": "over 2.5", "DD-r²SCAN": "over 2.5", "HISS": "over 2.5", "r²SCAN": "over 2.5"}, "emitted_light_eV": {"HSE06": 4.12, "DD-r²SCAN": 4.79, "HISS": 4.57, "r²SCAN": 4.47}, "its_width_at_0_K_eV": {"HSE06": 0.75, "DD-r²SCAN": 0.78, "HISS": 0.78, "r²SCAN": 0.53}, "absorbed_light_that_frees_the_carrier_eV": {"DD-r²SCAN": 7.86, "HISS": 7.56}, "doubts_on_the_cross_section": "In HSE06 the capture releases over three times its relaxation energy, where one vibration gives far too little, and other routes usually take over. The coupling along the line is very weak, as it is where symmetry forbids it, so other vibrations, or a band just past the edge, may carry the capture.", "direct_multiphonon_cross_section_at_300_K_cm²": {"HSE06": "under 1e-24", "DD-r²SCAN": "under 1e-24", "HISS": "under 1e-24", "r²SCAN": "under 1e-24"}, "in_HSE06": {"coupling_eV_per_u½Å": 0.0035, "coupling_taken_at": "v_Mg(-1)", "Sommerfeld_factor_at_300_K": 0.011}}, "hole_capture": {"reaction": "v_Mg(-2) + h⁺ → v_Mg(-1)", "centre": "attractive", "energy_released_eV": {"HSE06": 1.06, "DD-r²SCAN": 2.18, "HISS": 1.58, "r²SCAN": 0.65}, "barrier_rests_on_an_extended_curve_in": "HSE06, DD-r²SCAN, HISS and r²SCAN", "barrier_on_the_curves_eV": {"HSE06": 0.01, "HISS": 0.0, "r²SCAN": 0.01}, "Marcus's_barrier_eV": {"HSE06": 0.0, "DD-r²SCAN": 0.07, "HISS": 0.0, "r²SCAN": 0.0}, "emitted_light_eV": {"DD-r²SCAN": 0.76, "HISS": 0.25}, "its_width_at_0_K_eV": {"DD-r²SCAN": 0.61}, "absorbed_light_that_frees_the_carrier_eV": {"HSE06": 2.42, "DD-r²SCAN": 3.83, "HISS": 3.24, "r²SCAN": 1.23}, "doubts_on_the_cross_section": "A value over 1.9e-14 cm² passes what s-wave scattering allows at 300 K, so it only shows that the capture is very fast.", "direct_multiphonon_cross_section_at_300_K_cm²": {"HSE06": 6.4e-13, "DD-r²SCAN": 4.1e-14, "HISS": 7.3e-13, "r²SCAN": 9.9e-14}, "its_range_among_the_hybrids_in_decades": 1.3, "in_HSE06": {"coupling_eV_per_u½Å": 0.062, "coupling_taken_at": "v_Mg(-1)", "Sommerfeld_factor_at_300_K": 31.0, "coefficient_at_300_K_cm³_per_s": 5e-06, "cross_section_cm²": {"150 K": 1.3e-12, "450 K": 4.2e-13}, "its_activation_energy_near_300_K_eV": -0.03}}, "agreement_between_methods": {"the_level_lies": {"in the gap's lower half": "HSE06, DD-r²SCAN, HISS and r²SCAN"}, "the_lower_barrier_on_the_curves_is": {"the hole's": "HSE06, DD-r²SCAN, HISS and r²SCAN"}, "the_electron's_capture_is": {"inverted": "HSE06, DD-r²SCAN, HISS and r²SCAN"}, "the_hole's_capture_is": {"inverted": "HSE06, DD-r²SCAN, HISS and r²SCAN"}, "range_of_λ_among_the_hybrids_as_percent_of_its_mean": 29}, "atoms_in_HSE06": {"orbital_that_takes_the_carrier": "By Löwdin's projections at x = 0.5 and one k-point, which can make like atoms differ, it has 55% on O1 (mostly p), and 5% on the half of the atoms that is furthest from the defect.", "bonds_and_near_distances_that_change_most_Å_from_-1_to_-2": ["Mg5–O1 2.217 → 1.976", "O6–O1 4.343 → 4.488", "O2–O1 3.060 → 3.173", "O1–O4 3.061 → 3.173", "Mg3–O10 2.085 → 2.190", "Mg2–O7 2.085 → 2.190", "O8–Mg4 2.085 → 2.190", "O9–Mg1 2.085 → 2.190", "O1–Mg3 2.145 → 2.046"], "shortest_distances_between_a_vacancy's_neighbours_Å": ["O–O 3.06 → 3.17 (2.97 in the perfect crystal)", "O–O 3.06 → 3.17 (2.97 in the perfect crystal)", "O–O 3.06 → 3.17 (2.97 in the perfect crystal)", "O–O 3.06 → 3.17 (2.97 in the perfect crystal)", "O–O 3.16 → 3.17 (2.97 in the perfect crystal)", "O–O 3.16 → 3.17 (2.97 in the perfect crystal)"], "columns": "atom | place at x = 0, in Å from the defect's middle | move to x = 1, in Å | moments at x = 0 and 1, in μB | Bader charges likewise", "nearest_atoms": ["O1 | 0.00 2.11 0.00 | 0.00 0.14 0.00 | 0.72 0.00 | -1.08 -1.72", "O2 | 0.00 0.02 -2.23 | 0.00 -0.02 -0.01 | 0.03 0.00 | -1.70 -1.72", "O3 | 2.23 0.02 0.00 | 0.01 -0.02 0.00 | 0.03 0.00 | -1.70 -1.72", "O4 | 0.00 0.02 2.23 | 0.00 -0.02 0.01 | 0.03 0.00 | -1.70 -1.72", "O5 | -2.23 0.02 0.00 | -0.01 -0.02 0.00 | 0.03 0.00 | -1.70 -1.72", "O6 | 0.00 -2.24 0.00 | 0.00 -0.01 0.00 | 0.00 0.00 | -1.72 -1.72", "Mg1 | 0.00 2.04 2.14 | 0.00 0.00 -0.11 | 0.01 0.00 | 1.74 1.74", "Mg2 | -2.14 2.04 0.00 | 0.11 0.00 0.00 | 0.01 0.00 | 1.74 1.74", "Mg3 | 2.14 2.04 0.00 | -0.11 0.00 0.00 | 0.01 0.00 | 1.74 1.74", "Mg4 | 0.00 2.04 -2.14 | 0.00 0.00 0.11 | 0.01 0.00 | 1.74 1.74", "Mg5 | 0.00 4.32 0.00 | 0.00 -0.10 0.00 | 0.02 0.00 | 1.73 1.73", "O7 | -4.23 2.12 0.00 | 0.00 0.00 0.00 | 0.00 0.00 | -1.74 -1.74", "O8 | 0.00 2.12 -4.23 | 0.00 0.00 0.00 | 0.00 0.00 | -1.74 -1.74", "O9 | 0.00 2.12 4.23 | 0.00 0.00 0.00 | 0.00 0.00 | -1.74 -1.74", "O10 | 4.23 2.12 0.00 | 0.00 0.00 0.00 | 0.00 0.00 | -1.74 -1.74"]}, "curves_in_HSE06": {"columns": "x | Q in u½Å | the cell's energy in eV above its own minimum, of v_Mg(-1) | of v_Mg(-2). Brackets mark a point that the curve leaves out, as one charge's electrons are changing their state there or before it, and a dash one that wasn't obtained.", "points": ["-1.85 | -2.72 | 2.606 | 6.927", "-1.38 | -2.02 | 1.405 | 4.898", "-0.92 | -1.35 | 0.611 | 3.270", "-0.49 | -0.71 | 0.165 | 2.014", "0.00 | 0.00 | 0.000 | 0.946", "0.25 | 0.37 | 0.038 | 0.543", "0.50 | 0.73 | 0.140 | 0.247", "0.75 | 1.10 | 0.276 | 0.063", "1.00 | 1.47 | (0.392) | 0.000", "1.37 | 2.02 | (0.588) | 0.152", "1.74 | 2.55 | (1.058) | 0.619", "2.09 | 3.06 | – | 1.425", "2.43 | 3.57 | – | 2.634"]}, "host_crystal": {"primitive_cell_Å": ["2.1019 -2.1019 0.0000", "-2.1019 0.0000 -2.1019", "2.1019 2.1019 0.0000"], "supercell_matrix": [[1, 4, 5], [-1, -2, 3], [3, -2, -1]], "nearest_image_Å": 12.6, "means_over_directions_in_r²SCAN": {"optical_permittivity": 3.01, "static_permittivity": 9.8, "mean_longitudinal_optical_phonon_meV": 89}, "masses_of_one_band_and_valley_in_HSE06": {"electron": {"density_of_states": 0.36, "harmonic_mean": 0.36}, "hole": {"density_of_states": 2.3, "harmonic_mean": 0.86}}}, "notes_on_the_results": {"notes_with_values_in_HSE06_unless_they_name_another_method": ["In HISS the carrier changes its orbital on the defect between the minima. The curves keep to one orbital, so barriers beyond that change are less sure.", "In r²SCAN v_Mg(-1) has a partly filled level, so its values are less sure."]}, "run_times": ["HSE06 relaxation and search for lower electronic states in our DFT code, 3 runs (159 atoms): 17 to 23 s each on one H100.", "HSE06 in our DFT code: both charges' relaxations, the points of both curves, and the searches for lower electronic states (159 atoms): 156 s on one H100.", "HSE06 relaxation of the perfect supercell, and band edges in the primitive cell, in our DFT code (160 atoms): 14 s on one H200.", "HSE06 electron–phonon couplings with the band edges in our DFT code (159 atoms): 113 s on one H100.", "DD-r²SCAN in our DFT code: both charges' relaxations, the points of both curves, and the searches for lower electronic states (159 atoms): 319 s on one H100.", "DD-r²SCAN relaxation of the perfect supercell, and band edges in the primitive cell, in our DFT code (160 atoms): 20 s on one H200.", "HISS in our DFT code: both charges' relaxations, the points of both curves, and the searches for lower electronic states (159 atoms): 195 s on one H100.", "HISS relaxation of the perfect supercell, and band edges in the primitive cell, in our DFT code (160 atoms): 35 s on one H200.", "r²SCAN in our DFT code: both charges' relaxations, the points of both curves, and the searches for lower electronic states (159 atoms): 455 s on 32 vCPUs (AMD EPYC).", "r²SCAN relaxation of the perfect supercell, and band edges in the primitive cell, in our DFT code (160 atoms): 13 s on 32 vCPUs (AMD EPYC)."]}